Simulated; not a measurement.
{"formula": "RaVF6", "space_group": "C2/m", "property": "magnetic ground state among collinear orders", "method": {"name": "r²SCAN+U (U = 1 eV on V)", "program": "dft", "known_error": "On oxides and halides with a U in our tests, it told rightly whether a magnet has a net moment or is an antiferromagnet in 158 of 184, missed measured ordered moments by 0.3 μB on average, and gave an order to 10 of 11 that really have none."}, "notes": ["The moments are spins alone, and a site's is that within a sphere whose radius is about 0.4 of its atom's shortest bond.", "The values with spin–orbit coupling rest on a further run, with no atom moved and the spins started along c. All the others leave it out.", "Nearly all the compounds of Ra from which the hull is built are copies of like elements' compounds, so a missing competing phase is likelier than usual.", "In our tests on five chlorides and bromides, the gap in r²SCAN with a U was up to 1.5 eV too narrow. We have tested no fluoride, whose gap may be several eV too narrow.", "A U can give moments to a compound with one d electron that really has none, as it does the metal SrVO₃, and VO₂, whose ions really pair.", "With a U, an order of the d orbitals can distort a crystal far more than it really does."], "caution": "Some of these results are doubtful; see the notes after them.", "structure": {"cell": {"a": 6.563, "b": 7.573, "c": 4.913, "beta": 102.5}, "sites": [["Ra", "2a", 0, 0, 0], ["V", "2d", 0, 0.5, 0.5], ["F", "4i", 0.2338, 0, 0.5776], ["F", "8j", 0.0918, 0.3286, 0.7628]], "relaxed_in": "r²SCAN+U (U = 1 eV on V)", "starting_structure": "a calculated one, made by putting other elements into a structure from the Materials Project or the Crystallography Open Database, with its cell estimated from like compounds, by learned potentials and a fit to DFT's volumes"}, "values": {"magnetic_order": "ferromagnetic", "kind_of_order_is_decided_in_this_method": false, "net_moment_μB_per_formula_unit": 1.0, "magnetisation_T": 0.098, "site_moments_μB": {"V": 0.78}, "with_spin_orbit": {"sizes_of_spin_moments_μB": {"V": 0.78}, "net_spin_moment_μB_per_formula_unit": 1.0}, "without_it_on_the_same_k_points": {"sizes_of_spin_moments_μB": {"V": 0.78}, "net_spin_moment_μB_per_formula_unit": 1.0}, "list_of_orders": [{"order": "spins opposed in none of the V–V pairs at 4.91 Å and all at 5.01 Å", "energy_meV_per_magnetic_atom": -0.1}, {"order": "spins opposed in none of the V–V pairs at 4.91 Å and half at 5.01 Å", "energy_meV_per_magnetic_atom": 0.0}, {"order": "parallel spins", "energy_meV_per_magnetic_atom": 0}, {"order": "spins opposed in all of the V–V pairs at 4.91 Å and all at 5.01 Å", "energy_meV_per_magnetic_atom": 0.2}]}, "ground_state": {"method": "r²SCAN+U", "program": "dft", "energy_above_hull_meV_per_atom": 0}, "notes_on_the_results": {"notes": ["By their coarse meshes of k-points, the list's energies can be several meV off.", "The lowest orders that were compared lie within 1 meV per magnetic atom of each other, so in this method the crystal would order only below about 10 K, if at all, unless other pairs of spins couple more strongly.", "The crystal's structure is within 0.1 Å of space group R-3m.", "The crystal's relaxation began in space group R-3m with 8 atoms in the primitive cell, and didn't keep that symmetry.", "The magnetic order is undecided, since the lowest states are too close to rank with confidence. One of them has opposed spins and no net moment, and the values are for another.", "No state is clearly lower than this one, of those found from seven collinear starts. The list's distances and energies, per V, are from rougher runs with fewer k-points, on the structure relaxed from parallel spins. With the full k-points, and relaxed only where that promised a gain, the best other state lies 0.1 meV per V lower. That is so slight that parallel spins are shown by convention. The gap depends on the order: in r²SCAN+U and on the same k-points, another state, with opposed spins and no net moment, has a gap that is 0.09 eV wider. The list leaves out further states, from +0.2 up.", "The electrons with a U may settle in several states, and this is the lowest that a search found in this cell. The orbitals with a U have less symmetry than the starting structure, and the atoms were free to follow."]}}